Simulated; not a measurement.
{"material": "amorphous MgSiO₃ on monolayer MoS₂", "family": "amorphous insulators on monolayer channels", "design": {"channel": "MoS2", "host": "Si", "guest": "Mg", "share": 0.5, "nitrogen": 0}, "what": "one cell of amorphous MgSiO₃", "formula": "Mg24O72Si24", "method": "Quenched from the melt with the learned potential PET-MAD, which also gave the vibrations, and relaxed with its cell in r²SCAN (our DFT code). The gap with vibrations is from one snapshot, so its difference from the gap at rest is noisy. A gap is at Γ. It passes over one filled level for every 20 anions, and up to as many empty ones that are spread over fewer than ten atoms. The optical permittivity is from r²SCAN in VASP.", "check_against_measurements": {"summary": "This method failed its check, against 20 barriers for holes by photoemission on MoS₂ and WS₂ of one or more layers. A change of insulator was 1.31 eV off (root mean square), where 0.5 was allowed and predicting no change gives 1.28. The values were 1.0 eV off, and the worst, one each of TiO₂ and ZnO, 2.5 eV. Three changes of channel on silica were 0.95 eV off, against 0.57. Six conduction edges by internal photoemission were from 0.4 eV too low to 1.4 eV too high. These figures are from before hydrogen was tethered to the anions in the melt. The channel's gap, which the barrier for electrons subtracts, is unchecked, as are the density, the permittivity and the bonds.", "properties": {}}, "caveats": ["By our own rule, a cell is partly crystallised if its cations' strongest Bragg peak is over half a perfect crystal's. Glassy ones have 0.15 to 0.4 of it, and some lie between.", "The hybrid's gaps of these glasses can miss those of real films by about 2 eV either way. Silica's is 9.9 eV against a measured 8.9 (Afanas'ev and Stesmans, 2000)."], "quench_ps": 13.8, "partly_crystallised": false, "density_g_cm3": 2.564, "optical_permittivity_zz": 2.396, "gap_ev": {"r2scan": 4.551, "hse06": 5.648, "dielectric_dependent_pbe0": 8.056, "dielectric_dependent_pbe0_with_vibrations": 7.664}, "cations": {"Mg": {"anions_around": 4.625, "median_bond_angstrom": 2.024}, "Si": {"anions_around": 4.042, "median_bond_angstrom": 1.628}}, "largest_force_left_ev_angstrom": 0.045, "structure_from_learned_potential": {"lattice_angstrom": [[11.619, 0.0, 0.0], [0.0, 11.619, 0.0], [0.0, 0.0, 11.619]], "sites_fractional": [["Mg", 0.6463, 0.0847, 0.8714], ["O", 0.3751, 0.8397, 0.9712], ["Mg", 0.0123, 0.4482, 0.9394], ["O", 0.1718, 0.1891, 0.3725], ["O", 0.2415, 0.6083, 0.6079], ["O", 0.3091, 0.9619, 0.3489], ["O", 0.611, 0.5417, 0.506], ["Mg", 0.5979, 0.71, 0.4468], ["O", 0.496, 0.1633, 0.7949], ["Mg", 0.7875, 0.9257, 0.0831], ["O", 0.5471, 0.1314, 0.5785], ["Si", 0.8695, 0.1391, 0.4915], ["O", 0.3124, 0.4276, 0.0031], ["O", 0.9334, 0.7084, 0.2765], ["Si", 0.2409, 0.3052, 0.0268], ["O", 0.4891, 0.0362, 0.9621], ["O", 0.7349, 0.8046, 0.203], ["O", 0.631, 0.6592, 0.0568], ["O", 0.8966, 0.6085, 0.7341], ["O", 0.2717, 0.7976, 0.5098], ["O", 0.8819, 0.2362, 0.5909], ["O", 0.8372, 0.4468, 0.9068], ["O", 0.4433, 0.5584, 0.7976], ["O", 0.7507, 0.3157, 0.1464], ["O", 0.4447, 0.4157, 0.1882], ["Mg", 0.0173, 0.7058, 0.1294], ["Si", 0.6678, 0.4339, 0.4426], ["O", 0.5817, 0.3694, 0.3531], ["Mg", 0.0197, 0.9251, 0.2631], ["Mg", 0.6996, 0.3887, 0.9928], ["Si", 0.6986, 0.8721, 0.8154], ["Si", 0.0894, 0.6959, 0.9162], ["Si", 0.6814, 0.1975, 0.115], ["O", 0.1152, 0.3907, 0.075], ["O", 0.562, 0.8712, 0.107], ["O", 0.0568, 0.418, 0.7736], ["Si", 0.2444, 0.2631, 0.2876], ["Si", 0.2765, 0.9204, 0.2146], ["O", 0.0393, 0.5622, 0.4851], ["O", 0.981, 0.4414, 0.2533], ["O", 0.5419, 0.7085, 0.2775], ["Mg", 0.8527, 0.3355, 0.2778], ["Mg", 0.1353, 0.1569, 0.5351], ["O", 0.7386, 0.0767, 0.1522], ["Si", 0.4293, 0.4783, 0.0641], ["O", 0.5084, 0.3534, 0.6851], ["O", 0.7909, 0.4547, 0.383], ["O", 0.1571, 0.2435, 0.9321], ["Si", 0.6152, 0.0269, 0.5094], ["O", 0.945, 0.8888, 0.1166], ["Mg", 0.5259, 0.8393, 0.6758], ["O", 0.7591, 0.0507, 0.5177], ["O", 0.5556, 0.2073, 0.1896], ["O", 0.6639, 0.2143, 0.9784], ["Mg", 0.2833, 0.5597, 0.7654], ["Mg", 0.1922, 0.4819, 0.4618], ["Si", 0.8214, 0.7831, 0.3131], ["Si", 0.4515, 0.924, 0.0416], ["Mg", 0.5656, 0.6278, 0.8997], ["Mg", 0.1054, 0.7138, 0.5207], ["O", 0.2253, 0.0183, 0.5552], ["O", 0.1386, 0.197, 0.7213], ["Si", 0.3384, 0.6731, 0.5283], ["Mg", 0.9492, 0.9102, 0.5004], ["Mg", 0.9201, 0.5631, 0.3647], ["O", 0.2785, 0.3859, 0.7586], ["O", 0.203, 0.4016, 0.2958], ["O", 0.1363, 0.3578, 0.5741], ["O", 0.8652, 0.9157, 0.3475], ["O", 0.8454, 0.1864, 0.3632], ["O", 0.6014, 0.7718, 0.8136], ["O", 0.3842, 0.9923, 0.1518], ["O", 0.8159, 0.8228, 0.7554], ["O", 0.5931, 0.052, 0.3726], ["O", 0.1555, 0.972, 0.1754], ["O", 0.3302, 0.5974, 0.4111], ["O", 0.8322, 0.4205, 0.6813], ["O", 0.2504, 0.2364, 0.1504], ["Si", 0.805, 0.5127, 0.7886], ["Si", 0.9263, 0.748, 0.7249], ["O", 0.2879, 0.0727, 0.8438], ["Si", 0.5549, 0.2248, 0.6824], ["Si", 0.4038, 0.1273, 0.8947], ["Si", 0.1076, 0.4626, 0.1983], ["O", 0.1391, 0.5949, 0.1879], ["O", 0.2086, 0.6344, 0.8875], ["Si", 0.226, 0.9237, 0.4604], ["Si", 0.4973, 0.3135, 0.2626], ["O", 0.6852, 0.3286, 0.5359], ["O", 0.1265, 0.7859, 0.0167], ["O", 0.9863, 0.0698, 0.5079], ["O", 0.3998, 0.6086, 0.0933], ["O", 0.4648, 0.6979, 0.5809], ["O", 0.0342, 0.7673, 0.8094], ["O", 0.3725, 0.2407, 0.9653], ["O", 0.5793, 0.8946, 0.5281], ["O", 0.7627, 0.7201, 0.4183], ["Mg", 0.752, 0.0483, 0.3146], ["Mg", 0.072, 0.9439, 0.0228], ["O", 0.0677, 0.0382, 0.8887], ["O", 0.0994, 0.8753, 0.4127], ["Si", 0.1576, 0.3403, 0.7134], ["O", 0.5371, 0.4466, 0.9805], ["Mg", 0.2843, 0.7161, 0.0336], ["O", 0.2939, 0.7861, 0.2015], ["Mg", 0.5448, 0.5287, 0.6659], ["Mg", 0.4501, 0.075, 0.2917], ["Si", 0.772, 0.303, 0.6392], ["Mg", 0.3786, 0.6526, 0.2573], ["O", 0.6941, 0.2277, 0.7277], ["O", 0.6342, 0.9713, 0.7401], ["O", 0.9972, 0.6124, 0.9788], ["O", 0.6736, 0.5457, 0.7844], ["O", 0.732, 0.9421, 0.9307], ["Mg", 0.9928, 0.4755, 0.6242], ["Si", 0.1573, 0.1294, 0.8473], ["O", 0.387, 0.2448, 0.3224], ["Si", 0.6087, 0.746, 0.159], ["Mg", 0.4276, 0.3902, 0.8413], ["O", 0.9723, 0.7802, 0.5984]]}, "structure_after_r2scan": {"lattice_angstrom": [[11.67, -0.119, 0.066], [-0.119, 11.52, 0.06], [0.066, 0.06, 11.608]], "sites_fractional": [["Mg", 0.6472, 0.0872, 0.8686], ["O", 0.3725, 0.8332, 0.9743], ["Mg", 0.0119, 0.4479, 0.9375], ["O", 0.1669, 0.1888, 0.3713], ["O", 0.2374, 0.6129, 0.6134], ["O", 0.3094, 0.9663, 0.347], ["O", 0.6098, 0.5436, 0.5055], ["Mg", 0.5949, 0.7151, 0.4494], ["O", 0.4942, 0.1595, 0.7923], ["Mg", 0.7914, 0.929, 0.0809], ["O", 0.546, 0.132, 0.5765], ["Si", 0.8692, 0.139, 0.491], ["O", 0.315, 0.4267, 0.0028], ["O", 0.9277, 0.7068, 0.2782], ["Si", 0.2415, 0.303, 0.0256], ["O", 0.4876, 0.0324, 0.9589], ["O", 0.7344, 0.8087, 0.2048], ["O", 0.6368, 0.6575, 0.06], ["O", 0.8987, 0.6101, 0.7369], ["O", 0.2731, 0.7995, 0.5058], ["O", 0.8811, 0.2391, 0.5877], ["O", 0.8373, 0.4445, 0.9057], ["O", 0.4444, 0.56, 0.7996], ["O", 0.7483, 0.3175, 0.1464], ["O", 0.4456, 0.4144, 0.1887], ["Mg", 0.0114, 0.7066, 0.1297], ["Si", 0.6665, 0.4368, 0.4415], ["O", 0.5793, 0.3692, 0.3549], ["Mg", 0.0217, 0.9319, 0.2621], ["Mg", 0.6985, 0.3912, 0.9934], ["Si", 0.7031, 0.8746, 0.8144], ["Si", 0.0876, 0.6953, 0.9174], ["Si", 0.6794, 0.1978, 0.1149], ["O", 0.117, 0.389, 0.0724], ["O", 0.5618, 0.8683, 0.1045], ["O", 0.058, 0.4155, 0.7727], ["Si", 0.2438, 0.2619, 0.2861], ["Si", 0.2772, 0.92, 0.2146], ["O", 0.042, 0.5603, 0.4824], ["O", 0.9836, 0.4373, 0.2524], ["O", 0.542, 0.7085, 0.2791], ["Mg", 0.8498, 0.3358, 0.2764], ["Mg", 0.1342, 0.1576, 0.5356], ["O", 0.7379, 0.0777, 0.1516], ["Si", 0.4302, 0.4786, 0.0652], ["O", 0.508, 0.3538, 0.6848], ["O", 0.7884, 0.4588, 0.3782], ["O", 0.1581, 0.24, 0.9323], ["Si", 0.6138, 0.0271, 0.5095], ["O", 0.9464, 0.8897, 0.1175], ["Mg", 0.5278, 0.8372, 0.6803], ["O", 0.7567, 0.0511, 0.5177], ["O", 0.5541, 0.2057, 0.1915], ["O", 0.6605, 0.215, 0.9787], ["Mg", 0.2846, 0.5619, 0.7687], ["Mg", 0.1927, 0.4799, 0.4582], ["Si", 0.8197, 0.7858, 0.3148], ["Si", 0.4513, 0.9193, 0.041], ["Mg", 0.5688, 0.6261, 0.9024], ["Mg", 0.1066, 0.7141, 0.5188], ["O", 0.225, 0.0204, 0.5547], ["O", 0.1402, 0.1955, 0.721], ["Si", 0.3361, 0.6748, 0.5314], ["Mg", 0.9487, 0.9084, 0.4994], ["Mg", 0.9259, 0.5588, 0.3623], ["O", 0.2793, 0.3868, 0.7579], ["O", 0.2052, 0.4022, 0.2909], ["O", 0.1387, 0.3569, 0.5733], ["O", 0.8688, 0.9191, 0.3455], ["O", 0.8476, 0.1863, 0.3619], ["O", 0.6068, 0.7712, 0.8159], ["O", 0.387, 0.9898, 0.1502], ["O", 0.8208, 0.8267, 0.7551], ["O", 0.5936, 0.051, 0.3721], ["O", 0.1592, 0.9722, 0.1726], ["O", 0.3286, 0.5965, 0.4154], ["O", 0.833, 0.4221, 0.6802], ["O", 0.25, 0.2338, 0.1496], ["Si", 0.8054, 0.5122, 0.7884], ["Si", 0.9297, 0.7505, 0.7267], ["O", 0.2853, 0.069, 0.8455], ["Si", 0.5539, 0.225, 0.6805], ["Si", 0.4025, 0.124, 0.8939], ["Si", 0.1092, 0.4611, 0.1949], ["O", 0.1377, 0.5961, 0.1831], ["O", 0.2031, 0.6286, 0.891], ["Si", 0.2264, 0.9264, 0.4594], ["Si", 0.4964, 0.3124, 0.2639], ["O", 0.6857, 0.331, 0.5351], ["O", 0.126, 0.7849, 0.0177], ["O", 0.984, 0.0697, 0.5099], ["O", 0.4003, 0.6087, 0.0963], ["O", 0.4619, 0.6977, 0.5839], ["O", 0.036, 0.7703, 0.8116], ["O", 0.3725, 0.2388, 0.9633], ["O", 0.5755, 0.8937, 0.5296], ["O", 0.7583, 0.7324, 0.4252], ["Mg", 0.7524, 0.0474, 0.3142], ["Mg", 0.0748, 0.9428, 0.0219], ["O", 0.0631, 0.0361, 0.8871], ["O", 0.1006, 0.8773, 0.4111], ["Si", 0.1593, 0.3399, 0.7128], ["O", 0.5377, 0.4493, 0.981], ["Mg", 0.2777, 0.7091, 0.0415], ["O", 0.2919, 0.7843, 0.2072], ["Mg", 0.5453, 0.5301, 0.6669], ["Mg", 0.4525, 0.0727, 0.2903], ["Si", 0.7718, 0.3042, 0.637], ["Mg", 0.3804, 0.6528, 0.2607], ["O", 0.692, 0.2281, 0.7266], ["O", 0.6384, 0.9721, 0.738], ["O", 0.9915, 0.6124, 0.98], ["O", 0.6746, 0.5436, 0.785], ["O", 0.7348, 0.9461, 0.929], ["Mg", 0.996, 0.4735, 0.6237], ["Si", 0.1566, 0.1269, 0.8467], ["O", 0.3842, 0.2427, 0.3229], ["Si", 0.6107, 0.7457, 0.1601], ["Mg", 0.427, 0.3898, 0.8418], ["O", 0.9766, 0.7797, 0.599]]}, "run_times": ["r²SCAN and HSE06 on the channel in our DFT code, 2 runs (3 to 12 atoms): 8 to 30 s each on 16 vCPUs (AMD EPYC, Intel Xeon).", "melt, quench and vibrations of the glass with PET-MAD, 6 runs (120 atoms): 3,242 to 4,259 s each on 4 vCPUs (AMD EPYC).", "r²SCAN relaxation of the glass in our DFT code, 6 runs (120 atoms): 161 to 710 s each on 16 vCPUs (Intel Xeon).", "levels of the glass in our DFT code, once with HSE06 and twice with dielectric-dependent PBE0, 6 runs (120 atoms): 285 to 844 s each on 16 vCPUs (AMD EPYC, Intel Xeon).", "melt and quench of the film with PET-MAD, 16 runs (147 atoms): 1,619 to 2,814 s each on 4 vCPUs (AMD EPYC).", "relaxation of the sheet on the film with PET-MAD and D3, 16 runs (183 atoms): 581 to 711 s each on 4 vCPUs (AMD EPYC).", "r²SCAN+rVV10 relaxation of the stack in our DFT code, 16 runs (183 atoms): 52 to 337 s each on 16 vCPUs (AMD EPYC, Intel Xeon)."]}